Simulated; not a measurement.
{"formula": "Sb3O4Cl", "space_group": "P2/c", "property": "infrared spectrum", "method": {"name": "r²SCAN, from the harmonic vibrations at Γ and the Born charges", "program": "dft", "known_error": "In our tests of r²SCAN on 200 measured infrared and Raman lines of 41 crystals, half of the frequencies were within 1.6% and nine in ten within 7%, soft ones worst, but no intensity was compared with a measurement."}, "notes": ["By symmetry, the optical modes are 11Ag + 13Bg, seen in Raman spectra alone; and 10Au + 11Bu, seen in infrared spectra alone.", "Only a few kinds of bond are examined in naming a mode's motion, so it may also stretch others.", "The lines are at their harmonic, transverse frequencies. Stability away from Γ wasn't calculated. Intensities are areas, averaged over directions and for a mole of the formula as it's written. A relative one has the largest as 100, and is null where symmetry forbids the line. Brackets give the direction of the field that is absorbed. Only the main shares of the kinetic energy are given.", "The values leave out spin–orbit coupling.", "The remaining notes are on the crystal's structure and ground state.", "The gap in r²SCAN is typically 20 to 30% too narrow, by our tests."], "caution": "Some of these results are doubtful; see the notes after them.", "structure": {"cell": {"a": 9.817, "b": 5.32, "c": 5.643, "beta": 95.22}, "sites": [["Sb", "2e", 0, 0.1796, 0.25], ["Sb", "4g", 0.2931, 0.2939, 0.6995], ["O", "4g", 0.1162, 0.0847, 0.6032], ["O", "4g", 0.2099, 0.4736, 0.9544], ["Cl", "2f", 0.5, 0.2979, 0.25]], "relaxed_in": "r²SCAN", "starting_structure": "a calculated one from the Materials Project"}, "values": {"infrared_active_lines": 21, "strongest_line_cm-1": 534, "its_intensity_km_per_mol": 1458, "total_intensity_km_per_mol": 7242, "highest_polar_longitudinal_frequency_cm-1": 770, "lines": [{"frequency_cm-1": 38, "symmetry": "Bu (⊥ b)", "relative_intensity": 26, "raman_active": false, "kinetic_energy": "Sb 55%, Cl 26%, O 19%"}, {"frequency_cm-1": 53, "symmetry": "Bg", "relative_intensity": null, "raman_active": true, "kinetic_energy": "Sb 82%"}, {"frequency_cm-1": 60, "symmetry": "Ag", "relative_intensity": null, "raman_active": true, "kinetic_energy": "Sb 84%, O 16%"}, {"frequency_cm-1": 61, "symmetry": "Bg", "relative_intensity": null, "raman_active": true, "kinetic_energy": "Sb 77%"}, {"frequency_cm-1": 76, "symmetry": "Bu (⊥ b)", "relative_intensity": 23, "raman_active": false, "kinetic_energy": "Cl 46%, Sb 40%"}, {"frequency_cm-1": 93, "symmetry": "Bg", "relative_intensity": null, "raman_active": true, "kinetic_energy": "Sb 79%, O 18%"}, {"frequency_cm-1": 101, "symmetry": "Bu (⊥ b)", "relative_intensity": 2, "raman_active": false, "kinetic_energy": "Cl 68%, Sb 30%"}, {"frequency_cm-1": 103, "symmetry": "Au (∥ b)", "relative_intensity": 5, "raman_active": false, "kinetic_energy": "Cl 60%, Sb 34%"}, {"frequency_cm-1": 114, "symmetry": "Bg", "relative_intensity": null, "raman_active": true, "kinetic_energy": "Cl 66%, Sb 25%"}, {"frequency_cm-1": 116, "symmetry": "Ag", "relative_intensity": null, "raman_active": true, "kinetic_energy": "Sb 68%, O 23%"}, {"frequency_cm-1": 125, "symmetry": "Ag", "relative_intensity": null, "raman_active": true, "kinetic_energy": "Sb 58%, Cl 30%"}, {"frequency_cm-1": 128, "symmetry": "Au (∥ b)", "relative_intensity": 1, "raman_active": false, "kinetic_energy": "Sb 85%"}, {"frequency_cm-1": 130, "symmetry": "Au (∥ b)", "relative_intensity": 5, "raman_active": false, "kinetic_energy": "Sb 65%, Cl 27%"}, {"frequency_cm-1": 131, "symmetry": "Bu (⊥ b)", "relative_intensity": 0, "raman_active": false, "kinetic_energy": "O 66%, Sb 27%"}, {"frequency_cm-1": 140, "symmetry": "Bg", "relative_intensity": null, "raman_active": true, "kinetic_energy": "Cl 76%, Sb 18%"}, {"frequency_cm-1": 142, "symmetry": "Ag", "relative_intensity": null, "raman_active": true, "kinetic_energy": "Cl 53%, O 31%, Sb 16%"}, {"frequency_cm-1": 158, "symmetry": "Bu (⊥ b)", "relative_intensity": 7, "raman_active": false, "kinetic_energy": "O 56%, Sb 29%, Cl 15%"}, {"frequency_cm-1": 161, "symmetry": "Bg", "relative_intensity": null, "raman_active": true, "kinetic_energy": "Sb 63%, Cl 24%"}, {"frequency_cm-1": 163, "symmetry": "Au (∥ b)", "relative_intensity": 0, "raman_active": false, "kinetic_energy": "Sb 81%, O 18%"}, {"frequency_cm-1": 178, "symmetry": "Ag", "relative_intensity": null, "raman_active": true, "kinetic_energy": "O 47%, Sb 47%"}, {"frequency_cm-1": 185, "symmetry": "Bu (⊥ b)", "relative_intensity": 3, "raman_active": false, "kinetic_energy": "Sb 51%, O 36%"}, {"frequency_cm-1": 186, "symmetry": "Bg", "relative_intensity": null, "raman_active": true, "kinetic_energy": "Sb 68%, O 29%"}, {"frequency_cm-1": 217, "symmetry": "Ag", "relative_intensity": null, "raman_active": true, "kinetic_energy": "Sb 81%, O 16%"}, {"frequency_cm-1": 218, "symmetry": "Bg", "relative_intensity": null, "raman_active": true, "kinetic_energy": "O 53%, Sb 47%"}, {"frequency_cm-1": 220, "symmetry": "Bu (⊥ b)", "relative_intensity": 9, "raman_active": false, "kinetic_energy": "Sb 68%, O 31%"}, {"frequency_cm-1": 245, "symmetry": "Ag", "relative_intensity": null, "raman_active": true, "kinetic_energy": "O 85%"}, {"frequency_cm-1": 269, "symmetry": "Bu (⊥ b)", "relative_intensity": 70, "raman_active": false, "kinetic_energy": "O 83%", "motion": "stretches Sb–O"}, {"frequency_cm-1": 279, "symmetry": "Au (∥ b)", "relative_intensity": 22, "raman_active": false, "kinetic_energy": "O 84%, Sb 15%"}, {"frequency_cm-1": 286, "symmetry": "Bg", "relative_intensity": null, "raman_active": true, "kinetic_energy": "O 89%"}, {"frequency_cm-1": 311, "symmetry": "Au (∥ b)", "relative_intensity": 0, "raman_active": false, "kinetic_energy": "O 92%"}, {"frequency_cm-1": 370, "symmetry": "Bg", "relative_intensity": null, "raman_active": true, "kinetic_energy": "O 92%", "motion": "stretches Sb–O"}, {"frequency_cm-1": 389, "symmetry": "Au (∥ b)", "relative_intensity": 12, "raman_active": false, "kinetic_energy": "O 91%", "motion": "stretches Sb–O"}, {"frequency_cm-1": 389, "symmetry": "Ag", "relative_intensity": null, "raman_active": true, "kinetic_energy": "O 94%", "motion": "stretches Sb–O"}, {"frequency_cm-1": 413, "symmetry": "Bg", "relative_intensity": null, "raman_active": true, "kinetic_energy": "O 80%, Sb 20%"}, {"frequency_cm-1": 424, "symmetry": "Au (∥ b)", "relative_intensity": 13, "raman_active": false, "kinetic_energy": "O 87%", "motion": "stretches Sb–O"}, {"frequency_cm-1": 441, "symmetry": "Bu (⊥ b)", "relative_intensity": 32, "raman_active": false, "kinetic_energy": "O 79%, Sb 20%"}, {"frequency_cm-1": 466, "symmetry": "Ag", "relative_intensity": null, "raman_active": true, "kinetic_energy": "O 84%, Sb 16%", "motion": "stretches Sb–O"}, {"frequency_cm-1": 534, "symmetry": "Bu (⊥ b)", "relative_intensity": 100, "raman_active": false, "kinetic_energy": "O 92%", "motion": "stretches Sb–O"}, {"frequency_cm-1": 546, "symmetry": "Bg", "relative_intensity": null, "raman_active": true, "kinetic_energy": "O 97%", "motion": "stretches Sb–O"}, {"frequency_cm-1": 584, "symmetry": "Au (∥ b)", "relative_intensity": 60, "raman_active": false, "kinetic_energy": "O 94%", "motion": "stretches Sb–O"}, {"frequency_cm-1": 613, "symmetry": "Bu (⊥ b)", "relative_intensity": 91, "raman_active": false, "kinetic_energy": "O 94%", "motion": "stretches Sb–O"}, {"frequency_cm-1": 614, "symmetry": "Ag", "relative_intensity": null, "raman_active": true, "kinetic_energy": "O 94%", "motion": "stretches Sb–O"}, {"frequency_cm-1": 659, "symmetry": "Ag", "relative_intensity": null, "raman_active": true, "kinetic_energy": "O 96%", "motion": "stretches Sb–O"}, {"frequency_cm-1": 747, "symmetry": "Bg", "relative_intensity": null, "raman_active": true, "kinetic_energy": "O 95%", "motion": "stretches Sb–O"}, {"frequency_cm-1": 754, "symmetry": "Au (∥ b)", "relative_intensity": 13, "raman_active": false, "kinetic_energy": "O 95%", "motion": "stretches Sb–O"}]}, "ground_state": {"method": "r²SCAN", "program": "dft", "energy_above_hull_meV_per_atom": 4, "magnetic_order": "none"}, "notes_on_the_results": {"notes": ["The second strongest line, at 613 cm⁻¹, is 91% as strong as the strongest, so a small error could make them change places.", "The Born charges, as means over directions and each element's atoms, are 3.90 for Sb, −2.46 for O and −1.87 for Cl. A line's dipole needn't follow from the mean Born charges, since their principal values run from 2.76 to 4.90 for Sb, from −4.33 to −0.82 for O and from −2.26 to −1.50 for Cl."]}, "run_times": {"this_property": ["r²SCAN DFPT Γ-point phonons, permittivity and Born charges with their ground state (16 atoms, 36 k-points, further k-points of its own for the field's response): 39 s on 16 vCPUs (AMD EPYC).", "r²SCAN DFPT Γ-point phonons with their ground state (16 atoms, 120 k-points): 58 s on 16 vCPUs (AMD EPYC).", "Together these used 26 vCPU-minutes."]}}